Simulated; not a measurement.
{"formula": "CuZnPtO4", "space_group": "Imma", "property": "infrared spectrum", "method": {"name": "r²SCAN, from the harmonic vibrations at Γ and the Born charges, with those charges from Berry phases, and with the electronic permittivity in HSE06", "program": "dft", "known_error": "In our tests of r²SCAN on 200 measured infrared and Raman lines of 41 crystals, half of the frequencies were within 1.6% and nine in ten within 7%, soft ones worst, but no intensity was compared with a measurement; none of those tests was on a magnet."}, "notes": ["In our tests HSE06's electronic permittivity was 5% below the measured one in MnO, and 7 to 25% below PBEsol+U's in four oxides.", "By symmetry, the optical modes are 5Ag + 2B1g + 4B2g + 4B3g, seen in Raman spectra alone; 8B1u + 6B2u + 6B3u, seen in infrared spectra alone; and 4Au, seen in neither.", "Only a few kinds of bond are examined in naming a mode's motion, so it may also stretch others.", "The magnetic order has less symmetry than the atoms, and the modes are averaged over its domains, so any splitting that it causes is left out.", "The lines are at their harmonic, transverse frequencies. Stability away from Γ wasn't calculated. Intensities are areas, averaged over directions and for a mole of the formula as it's written. A relative one has the largest as 100, and is null where symmetry forbids the line. Brackets give the direction of the field that is absorbed. Only the main shares of the kinetic energy are given.", "The values leave out spin–orbit coupling.", "The remaining notes are on the crystal's structure and ground state.", "r²SCAN binds monovalent Cu in oxides too weakly against divalent Cu and the metal, by about 0.1 eV for each Cu atom in our test against measurement. So it makes Cu₂O unstable against CuO and Cu, though the real one is stable.", "r²SCAN can choose the wrong magnetic order, or give one to a crystal that really has none."], "caution": "The crystal's structure or ground state is in some doubt; see the notes after the results.", "structure": {"cell": {"a": 5.692, "b": 6.057, "c": 9.016}, "sites": [["Cu", "4c", 0.25, 0.25, 0.25], ["Zn", "4e", 0, 0.25, 0.6607], ["Pt", "4a", 0, 0, 0], ["O", "8h", 0, 0.0294, 0.2235], ["O", "8i", 0.2333, 0.25, 0.9818]], "relaxed_in": "r²SCAN", "starting_structure": "a calculated one from the Alexandria database"}, "values": {"infrared_active_lines": 20, "strongest_line_cm-1": 546, "its_intensity_km_per_mol": 943, "total_intensity_km_per_mol": 3025, "highest_polar_longitudinal_frequency_cm-1": 668, "lines": [{"frequency_cm-1": 111, "symmetry": "B3u (∥ a)", "relative_intensity": 0, "raman_active": false, "kinetic_energy": "Cu 82%"}, {"frequency_cm-1": 138, "symmetry": "B2u (∥ b)", "relative_intensity": 3, "raman_active": false, "kinetic_energy": "Pt 57%, Zn 34%"}, {"frequency_cm-1": 141, "symmetry": "Ag", "relative_intensity": null, "raman_active": true, "kinetic_energy": "Zn 76%, O 24%"}, {"frequency_cm-1": 151, "symmetry": "B3u (∥ a)", "relative_intensity": 5, "raman_active": false, "kinetic_energy": "Zn 64%, Cu 26%"}, {"frequency_cm-1": 152, "symmetry": "B2u (∥ b)", "relative_intensity": 2, "raman_active": false, "kinetic_energy": "Pt 54%, Cu 26%"}, {"frequency_cm-1": 160, "symmetry": "Au", "relative_intensity": null, "raman_active": false, "kinetic_energy": "Pt 71%, Cu 19%"}, {"frequency_cm-1": 160, "symmetry": "B1u (∥ c)", "relative_intensity": 0, "raman_active": false, "kinetic_energy": "Cu 50%, Zn 37%"}, {"frequency_cm-1": 160, "symmetry": "B2g", "relative_intensity": null, "raman_active": true, "kinetic_energy": "Zn 86%"}, {"frequency_cm-1": 161, "symmetry": "B3g", "relative_intensity": null, "raman_active": true, "kinetic_energy": "Zn 91%"}, {"frequency_cm-1": 182, "symmetry": "B1u (∥ c)", "relative_intensity": 6, "raman_active": false, "kinetic_energy": "Cu 41%, Zn 29%, Pt 25%"}, {"frequency_cm-1": 213, "symmetry": "B3u (∥ a)", "relative_intensity": 9, "raman_active": false, "kinetic_energy": "Cu 56%, Pt 20%"}, {"frequency_cm-1": 214, "symmetry": "Au", "relative_intensity": null, "raman_active": false, "kinetic_energy": "Cu 75%, Pt 20%"}, {"frequency_cm-1": 255, "symmetry": "B2g", "relative_intensity": null, "raman_active": true, "kinetic_energy": "O 88%"}, {"frequency_cm-1": 262, "symmetry": "B2u (∥ b)", "relative_intensity": 0, "raman_active": false, "kinetic_energy": "Cu 45%, Zn 38%"}, {"frequency_cm-1": 282, "symmetry": "B1u (∥ c)", "relative_intensity": 2, "raman_active": false, "kinetic_energy": "Pt 65%, Cu 15%, Zn 15%"}, {"frequency_cm-1": 284, "symmetry": "Ag", "relative_intensity": null, "raman_active": true, "kinetic_energy": "O 79%, Zn 21%"}, {"frequency_cm-1": 312, "symmetry": "B1u (∥ c)", "relative_intensity": 4, "raman_active": false, "kinetic_energy": "Cu 71%, Pt 23%"}, {"frequency_cm-1": 315, "symmetry": "B1g", "relative_intensity": null, "raman_active": true, "kinetic_energy": "O 100%", "motion": "stretches Cu–O"}, {"frequency_cm-1": 380, "symmetry": "B3u (∥ a)", "relative_intensity": 0, "raman_active": false, "kinetic_energy": "O 93%"}, {"frequency_cm-1": 392, "symmetry": "B1u (∥ c)", "relative_intensity": 10, "raman_active": false, "kinetic_energy": "O 87%"}, {"frequency_cm-1": 408, "symmetry": "B3g", "relative_intensity": null, "raman_active": true, "kinetic_energy": "O 92%", "motion": "stretches Cu–O and Zn–O"}, {"frequency_cm-1": 483, "symmetry": "B3u (∥ a)", "relative_intensity": 31, "raman_active": false, "kinetic_energy": "O 79%, Cu 20%", "motion": "stretches Cu–O"}, {"frequency_cm-1": 484, "symmetry": "B2g", "relative_intensity": null, "raman_active": true, "kinetic_energy": "O 100%", "motion": "stretches Cu–O"}, {"frequency_cm-1": 507, "symmetry": "Au", "relative_intensity": null, "raman_active": false, "kinetic_energy": "O 90%", "motion": "stretches Cu–O"}, {"frequency_cm-1": 511, "symmetry": "Au", "relative_intensity": null, "raman_active": false, "kinetic_energy": "O 95%"}, {"frequency_cm-1": 516, "symmetry": "B2u (∥ b)", "relative_intensity": 7, "raman_active": false, "kinetic_energy": "O 88%", "motion": "stretches Cu–O"}, {"frequency_cm-1": 546, "symmetry": "B2u (∥ b)", "relative_intensity": 100, "raman_active": false, "kinetic_energy": "O 84%"}, {"frequency_cm-1": 546, "symmetry": "B1u (∥ c)", "relative_intensity": 72, "raman_active": false, "kinetic_energy": "O 89%"}, {"frequency_cm-1": 552, "symmetry": "B1g", "relative_intensity": null, "raman_active": true, "kinetic_energy": "O 100%"}, {"frequency_cm-1": 553, "symmetry": "Ag", "relative_intensity": null, "raman_active": true, "kinetic_energy": "O 100%"}, {"frequency_cm-1": 558, "symmetry": "B3g", "relative_intensity": null, "raman_active": true, "kinetic_energy": "O 99%"}, {"frequency_cm-1": 569, "symmetry": "B2u (∥ b)", "relative_intensity": 18, "raman_active": false, "kinetic_energy": "O 89%"}, {"frequency_cm-1": 570, "symmetry": "Ag", "relative_intensity": null, "raman_active": true, "kinetic_energy": "O 99%", "motion": "stretches Zn–O"}, {"frequency_cm-1": 577, "symmetry": "B2g", "relative_intensity": null, "raman_active": true, "kinetic_energy": "O 98%", "motion": "stretches Zn–O"}, {"frequency_cm-1": 589, "symmetry": "B3g", "relative_intensity": null, "raman_active": true, "kinetic_energy": "O 100%"}, {"frequency_cm-1": 593, "symmetry": "B1u (∥ c)", "relative_intensity": 4, "raman_active": false, "kinetic_energy": "O 93%", "motion": "stretches Cu–O and Zn–O"}, {"frequency_cm-1": 603, "symmetry": "B3u (∥ a)", "relative_intensity": 47, "raman_active": false, "kinetic_energy": "O 89%", "motion": "stretches Zn–O"}, {"frequency_cm-1": 639, "symmetry": "Ag", "relative_intensity": null, "raman_active": true, "kinetic_energy": "O 99%", "motion": "stretches Zn–O"}, {"frequency_cm-1": 641, "symmetry": "B1u (∥ c)", "relative_intensity": 2, "raman_active": false, "kinetic_energy": "O 97%", "motion": "stretches Zn–O"}]}, "ground_state": {"method": "r²SCAN", "program": "dft", "energy_above_hull_meV_per_atom": 2, "magnetic_order": "antiferromagnetic"}, "notes_on_the_results": {"notes": ["The Born charges, as means over directions and each element's atoms, are 1.92 for Cu, 2.40 for Zn, 2.70 for Pt and −1.75 for O. A line's dipole needn't follow from the mean Born charges, since their principal values run from 1.07 to 2.81 for Cu, from 1.44 to 3.96 for Pt and from −2.44 to −0.97 for O.", "The remaining notes are on the crystal's structure and ground state.", "Without a U, the gap in r²SCAN of a compound with moments on an open d shell can be several times too narrow."]}, "run_times": {"this_property": ["r²SCAN finite-difference Γ-point phonons with their ground state (28 atoms, 75 k-points, spin-polarised): 38 min on 16 vCPUs (Intel Xeon).", "r²SCAN single point with Berry-phase polarisation, 43 runs (28 atoms, 180 k-points, spin-polarised): 39 s to 3.8 min each on 16 vCPUs, summing to 71 min.", "HSE06 single point (28 atoms, 30 k-points, spin-polarised): 3.5 min on 16 vCPUs (Intel Xeon).", "HSE06 DFPT permittivity and Born charges with their ground state (28 atoms, 30 k-points, further k-points of its own for the field's response, spin-polarised): 9.6 min on 32 vCPUs (AMD EPYC).", "Together these used 35 vCPU-hours."]}}